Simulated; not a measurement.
{"formula": "CsBeCrTe3", "space_group": "Cmcm", "property": "relaxed structure and formation energy", "method": {"name": "r²SCAN+rVV10", "program": "dft"}, "notes": ["A learned potential took the relaxation's first steps, and DFT finished it. No distortion of lower symmetry was looked for, except any that an order of spins or orbitals brings, so the crystal may be unstable against one.", "The values with spin–orbit coupling rest on a further run, with no atom moved and the spins started along c. All the others leave it out.", "The hull is built from a list of measured and predicted phases of these elements, in the same method. Most of those were relaxed by a learned potential and then loosely by DFT, which in a few left the potential's cell as it was.", "In our tests the cohesive energies of 22 transition metals missed by 0.4 eV per atom on average, and a compound carries its elements' errors in proportion.", "The states at the Fermi level are averaged over about 0.1 eV.", "A label such as Te1 counts that element's sites, in the structure's order.", "Our list of phases has no other structure of this formula, so none was compared.", "r²SCAN+rVV10 can give a metal moments that are too large, or that the real one lacks, and can choose the wrong order."], "caution": "Some of these results are doubtful; see the notes after them.", "structure": {"cell": {"a": 4.028, "b": 16.721, "c": 10.77}, "sites": [["Cs", "4c", 0, 0.2553, 0.25], ["Be", "4c", 0, 0.5375, 0.25], ["Cr", "4a", 0, 0, 0], ["Te", "4c", 0, 0.9488, 0.25], ["Te", "8f", 0, 0.3912, 0.5525]], "relaxed_in": "r²SCAN+rVV10", "before_relaxation": {"source": "a calculated one from the Open Quantum Materials Database", "space_group": "Cmcm", "cell": {"a": 4.073, "b": 17.083, "c": 10.798}, "sites": [["Cs", "4c", 0, 0.2528, 0.25], ["Be", "4c", 0, 0.533, 0.25], ["Cr", "4a", 0, 0, 0], ["Te", "4c", 0, 0.947, 0.25], ["Te", "8f", 0, 0.3953, 0.5537]]}}, "values": {"formation_energy_eV_per_atom": -0.693, "energy_above_hull_meV_per_atom": 15, "cohesive_energy_eV_per_atom": 3.35, "band_gap_eV": 0.0, "states_at_fermi_level_per_eV_per_atom": 0.13, "unenhanced_sommerfeld_coefficient_mJ_per_K2_per_mol_of_atoms": 0.32, "density_g_per_cm3": 5.28, "volume_Å3_per_atom": 30.22, "magnetic_order": "ferromagnetic", "kind_of_order_is_decided_in_this_method": false, "net_moment_μB_per_formula_unit": 3.01, "formation_energy_with_spin_orbit_eV_per_atom": -0.688, "band_gap_with_spin_orbit_eV": 0.0, "states_at_fermi_level_with_spin_orbit_per_eV_per_atom": 0.13, "dimensions_of_bonding": 3, "is_polar": false, "nearest_neighbours_Å": {"Be–Te": 2.44, "Cr–Te": 2.77, "Cs–Te": 3.81}, "neighbours": {"Cs": "8 Te (2 at 3.81, 4 at 3.82 and 2 at 3.97 Å)", "Be": "4 Te (2 at 2.44 and 2 at 2.50 Å) [BeTe₄ tetrahedron, angles 107 to 121°]", "Cr": "6 Te (4 at 2.77 and 2 at 2.83 Å) [CrTe₆ octahedron, angles 87 to 93°]", "Te1": "2 Be at 2.50 Å (107° apart), 2 Cr at 2.83 Å and 2 Cs at 3.81 Å", "Te2": "1 Be at 2.44 Å, 2 Cr at 2.77 Å and 3 Cs (2 at 3.82 and 1 at 3.97 Å)"}, "shortest_distances_of_other_pairs_Å": {"Be–Cr": 3.42}, "lowest_mixture_of_other_formulas": [{"formula": "Cs2Be3Te4", "space_group": "Ibam", "share_of_atoms": 0.5, "formation_energy_eV_per_atom": -0.77, "structure_is_by_analogy": true}, {"formula": "CsCr3Te5", "space_group": "C2/m", "share_of_atoms": 0.5, "formation_energy_eV_per_atom": -0.646, "structure_is_by_analogy": true}], "energy_above_that_mixture_meV_per_atom": 15}, "notes_on_the_results": {"notes": ["Through its 4 Te, Be shares edges with 4 Cr, and corners with 2 Be (Be–Te–Be 107°). Through its 6 Te, Cr shares edges with 4 Be and 2 Cr, and corners with 2 Cr (Cr–Te–Cr 145°). That count leaves out Cs.", "The formation energy is relative to bcc Cs, hcp Be, antiferromagnetic bcc Cr and trigonal Te.", "The magnetic order is undecided, since the lowest states are too close to rank with confidence.", "It has no gap, as the valence and conduction bands overlap, by at least 0.31 eV.", "With spin–orbit coupling it has no gap, as the valence and conduction bands, of both spins together, overlap by at least 0.47 eV. Without it there is none, as they overlap by at least 0.31 eV. The two overlaps come from different k-points, so a change in them needn't all be the coupling's."], "on_the_method": {"known_error": "On compounds with a large volume per atom in our tests, it missed measured formation enthalpies by 0.06 eV per atom and volumes by 1.7% on average. Its competing phases and elements may have used any of our builds. Put on one zero, their energies agreed within 0.13 meV per atom in nine of ten, but about one magnetic run in fifty ended in another state."}}, "run_times": {"relaxation_and_ground_state": ["The learned potential PET-OMat, first guess at the structure, which DFT may not use (12 atoms): 10 s on 4 vCPUs (Intel Xeon).", "r²SCAN+rVV10 single point (12 atoms, 48 k-points, spin-polarised): 26 s on 4 vCPUs (Intel Xeon).", "r²SCAN+rVV10 single point, 16 runs (spin-polarised): from 11 s (12 atoms, 144 k-points, light settings) to 1.9 min (24 atoms, 160 k-points) on 16 vCPUs (Intel Xeon), summing to 9.8 min.", "r²SCAN+rVV10 relaxation, 2 runs (spin-polarised, 5 steps): 16 s (12 atoms, 120 k-points) and 77 s (24 atoms, 54 k-points) on 16 vCPUs.", "r²SCAN+rVV10 single point with band energies, 4 runs (12 atoms, 320 k-points, spin-polarised): from 16 s (bands at 22 k-points) to 72 s (bands at 133 k-points) on 16 vCPUs, summing to 3.0 min.", "r²SCAN+rVV10 single point with density of states (12 atoms, 81 k-points, 648-point k-mesh for the density of states, spin-polarised): 18 s on 16 vCPUs (Intel Xeon).", "r²SCAN+rVV10+SOC single point with density of states (12 atoms, 81 k-points, 648-point k-mesh for the density of states): 2.0 min on 16 vCPUs (Intel Xeon).", "r²SCAN+rVV10+SOC single point with band energies (12 atoms, 81 k-points, bands at 15 k-points): 90 s on 16 vCPUs (Intel Xeon).", "Together these used 4.9 vCPU-hours."]}}